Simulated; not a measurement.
{"formula": "Mg3ZnIn12", "space_group": "P4/mmm", "property": "relaxed structure and formation energy", "method": {"name": "r²SCAN", "program": "dft", "known_error": "On alloys and other crystals with few anions or none in our tests, it missed measured formation enthalpies by 0.05 eV per atom and volumes by 1.5% on average. Its competing phases and elements may have used any of our builds. Put on one zero, their energies agreed within 0.13 meV per atom in nine of ten, but about one magnetic run in fifty ended in another state."}, "notes": ["A learned potential took the relaxation's first steps, and DFT finished it. No distortion of lower symmetry was looked for, except any that an order of spins or orbitals brings, so the crystal may be unstable against one.", "The hull is built from a list of measured and predicted phases of these elements, in the same method. Most of those were relaxed by a learned potential and then loosely by DFT, which in a few left the potential's cell as it was.", "The states at the Fermi level are averaged over about 0.1 eV.", "A label such as Mg1 counts that element's sites, in the structure's order.", "The formation energy is relative to hcp Mg, hcp Zn and tetragonal In.", "Our list of phases has no other structure of this formula, so none was compared."], "structure": {"cell": {"a": 4.596, "c": 18.226}, "sites": [["Mg", "1a", 0, 0, 0], ["Mg", "2g", 0, 0, 0.2517], ["Zn", "1b", 0, 0, 0.5], ["In", "1c", 0.5, 0.5, 0], ["In", "1d", 0.5, 0.5, 0.5], ["In", "2h", 0.5, 0.5, 0.2513], ["In", "4i", 0, 0.5, 0.1259], ["In", "4i", 0, 0.5, 0.3783]], "relaxed_in": "r²SCAN", "before_relaxation": {"source": "a calculated one from the Alexandria database", "space_group": "P4/mmm", "cell": {"a": 4.704, "c": 17.974}, "sites": [["Mg", "1a", 0, 0, 0], ["Mg", "2g", 0, 0, 0.2514], ["Zn", "1b", 0, 0, 0.5], ["In", "1c", 0.5, 0.5, 0], ["In", "1d", 0.5, 0.5, 0.5], ["In", "2h", 0.5, 0.5, 0.2509], ["In", "4i", 0, 0.5, 0.1256], ["In", "4i", 0, 0.5, 0.378]]}}, "values": {"formation_energy_eV_per_atom": -0.027, "energy_above_hull_meV_per_atom": 48, "cohesive_energy_eV_per_atom": 2.24, "band_gap_eV": 0.0, "states_at_fermi_level_per_eV_per_atom": 0.35, "unenhanced_sommerfeld_coefficient_mJ_per_K2_per_mol_of_atoms": 0.83, "density_g_per_cm3": 6.54, "volume_Å3_per_atom": 24.06, "magnetic_order": "none", "dimensions_of_bonding": 3, "is_polar": false, "nearest_neighbours_Å": {"In–In": 3.19, "Zn–In": 3.19, "Mg–In": 3.25}, "neighbours": {"Mg1 and Mg2": "12 In at 3.25 to 3.26 Å [cuboctahedron]", "Zn": "12 In (8 at 3.19 and 4 at 3.25 Å) [cuboctahedron]", "In1, In3 and In4": "8 In at 3.24 to 3.26 Å and 4 Mg at 3.25 Å [cuboctahedron]", "In2": "8 In at 3.19 Å and 4 Zn at 3.25 Å [cuboctahedron]", "In5": "2 Zn at 3.19 Å, 8 In (2 at 3.19, 4 at 3.25 and 2 at 3.26 Å) and 2 Mg at 3.26 Å [cuboctahedron]"}, "lowest_mixture_of_other_formulas": [{"formula": "Mg2In5", "space_group": "P4/mbm", "share_of_atoms": 0.547, "formation_energy_eV_per_atom": -0.096, "structure_is_by_analogy": true}, {"formula": "In", "space_group": "Cmce", "share_of_atoms": 0.359, "formation_energy_eV_per_atom": -0.019, "lies_below_the_elements_reference": true, "structure_is_by_analogy": true}, {"formula": "MgZn2", "space_group": "P6_3/mmc", "share_of_atoms": 0.094, "formation_energy_eV_per_atom": -0.165, "structure_is_from": "the Materials Project"}], "energy_above_that_mixture_meV_per_atom": 48}, "notes_on_the_results": {"notes": ["No moments survive from a start with parallel spins."]}, "run_times": {"relaxation_and_ground_state": ["The learned potential PET-MAD, first guess at the structure, which DFT may not use (16 atoms): 11 s on 4 vCPUs (AMD EPYC).", "r²SCAN single point, 3 runs (16 atoms): from 10 s (98 k-points, light settings) to 41 s (32 k-points, spin-polarised) on 4 vCPUs, summing to 67 s.", "r²SCAN relaxation, 2 runs (16 atoms): 11 s (98 k-points, 5 steps) and 37 s (600 k-points, 4 steps) on 16 vCPUs.", "r²SCAN single point with band energies (16 atoms, 144 k-points, bands at 85 k-points): 16 s on 16 vCPUs (Intel Xeon).", "Together these used 22 vCPU-minutes."]}}